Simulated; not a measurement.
{"formula": "La3Au4Zn2", "space_group": "C2/m", "property": "plasma frequency and Fermi velocity", "method": {"name": "r²SCAN", "program": "The DFT code and BoltzTraP2 26.3.1", "known_error": "In our tests on 28 metals, its plasma frequencies missed the measured ones by 13% in the median and were mostly too high, most of all in the magnets Fe and FeSn, at 1.7 and 2.6 times the measured."}, "notes": ["BoltzTraP2 interpolated the bands from 2017 irreducible k-points. The sums over the Fermi surface are at 300 K, without spin–orbit coupling. The plasma frequency is Drude's, unscreened. All electrons are taken to have one mean free path λ, which isn't calculated. Correlations that make electrons heavier are left out."], "caution": "The crystal's structure or ground state is in some doubt; see the notes after the results.", "values": {"plasma_frequency_eV": 3.9, "rms_fermi_velocity_1e5_m_per_s": 4.34, "resistivity_times_mean_free_path_1e-16_ohm_m2": 16.5, "lowest_plasma_frequency_eV": 3.24, "highest_plasma_frequency_eV": 4.26, "resistivity_times_mean_free_path_along_best_axis_1e-16_ohm_m2": 14.2, "resistivity_times_mean_free_path_along_worst_axis_1e-16_ohm_m2": 21.5}, "structure": {"cell": {"a": 11.112, "b": 4.624, "c": 8.926, "beta": 112.37}, "sites": [["La", "2a", 0, 0, 0], ["La", "4i", 0.3413, 0, 0.3269], ["Au", "4i", 0.0688, 0, 0.3909], ["Au", "4i", 0.285, 0, 0.9337], ["Zn", "4i", 0.3766, 0, 0.7054]], "relaxed_in": "r²SCAN", "starting_structure": "a calculated one from the Open Quantum Materials Database"}, "ground_state": {"method": "r²SCAN", "program": "dft", "energy_above_hull_meV_per_atom": 0, "magnetic_order": "none"}, "notes_on_the_results": {"notes": ["The plasma frequency is 4.26 eV along b, 4.11 at 18° from c and 3.24 at 18° from the normal to the bc plane, with a root mean square of 3.90. On their own k-mesh, these sums have 0.73 states per eV and atom at the Fermi level.", "The resistivity times λ is 14.2 × 10⁻¹⁶ Ω m² along b, 15.3 at 17° from [10−1] and 21.5 at 3° from [101], with a harmonic mean of 16.5.", "The remaining notes are on the crystal's structure and ground state.", "Learned potentials relaxed some other structures of this formula and put them higher, and DFT didn't calculate them, so one may still be lower."]}, "run_times": {"this_property": ["r²SCAN single point with band energies, 8 runs (9 atoms, 240 k-points): from 14 s (bands at 112 k-points) to 41 s (bands at 1,008 k-points) on 16 vCPUs (AMD EPYC), summing to 3.7 min.", "BoltzTraP2, band interpolation and Boltzmann transport, 4 runs (9 atoms, 6 bands): from 4 s (112 irreducible k-points) to 19 s (2,017 irreducible k-points) on 4 vCPUs (Intel Xeon), summing to 33 s.", "Together these used 62 vCPU-minutes."]}}